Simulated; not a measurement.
{"fragment": "SiH3Cl", "formula": "SiH3Cl", "covered_by": "Cl*, 10 in the cell, or 8.0 a nm²", "face": "tetragonal WSi₂(112)", "about": "Part of a network of reactions for the thermal atomic layer deposition of WSi2 on itself. The slab was cut from the crystal at rev-vdW-DF2's lattice (a = 3.226, c = 7.858 Å), and is 8.4 Å thick, with its lowest 57% of atoms held and Si outermost. In rev-vdW-DF2 it had the lowest surface energy of 19 endings of 9 low-index faces that aren't polar, each in its smallest cell, at chemical potentials midway between those of the film's equilibria with its two neighbouring solids. In rev-vdW-DF2's tests of this slab with Cl, CO and an adatom, a finer k-mesh than the energies' moved an energy of adsorption by up to 0.005 eV (0.3%), a wider cell (where the site was the same) by 0.04 eV (2.4%), and more held layers by 0.09 eV (5.5%), where the percentages are of those energies' mean size. Its outer atoms shift off their symmetric places, in patterns that lie within 0.02 eV a cell of one another. The film is taken to be this form of the crystal, though it may grow in another, or be amorphous.", "method": "Plane-wave PAW DFT in our DFT code. rev-vdW-DF2 made the structures and vibrations, from starts that learned potentials proposed, and r²SCAN+rVV10, optB88-vdW and RPBE are single points on those structures. optB88-vdW is close kin to rev-vdW-DF2, so their agreement shows little. RPBE has no dispersion, so it binds large fragments too weakly, to the slab and to each other. A star marks what is adsorbed. Energies are electronic, with no zero-point energy unless they say so. PET-MAD ran with D3 dispersion. The slab is W24Si60, with its lowest 48 atoms held, in a cell of 1.24 nm² by 27.5 Å, with a dipole correction. Its k-mesh is 2×2 shifted for structures and 3×3 for energies, which are extrapolated from a Gaussian smearing of 0.2 eV. Each energy had a search for lower electronic states. rev-vdW-DF2's also tested for a magnet, and the other methods have spin only where it found one. In a bond or a structure the slab's atoms are marked (s) and the layer's (l), and z is from the slab's highest atom under the layer alone. Atoms count as bonded within 1.22 times the sum of their covalent radii plus 0.1 Å, and hollows of different stacking aren't told apart. Wavenumbers are with the slab held still, so by the reduced mass the stretch of a bond to one of its atoms is too low, by up to about half where that atom is much the lighter. The layer is held still too, so the stretch of a heavy atom's bond to one of its light atoms can be several times too low. The layer's copies are spectators, and whatever the equation names is added to them. Every structure has that same count, which stay whole on the slab but are arranged anew, and its energy is taken against the layer alone, as its own search arranged it, which needn't be the lowest way. What is added can squeeze the spectators into the rest of a small cell, which can cost more than on a wide face at this coverage. Only a metal atom that is added, bare or in a complex, may bond to spectators, and not if one of its ligands is their like. Any other bond to one counts as another species, and so as another step. Whether such a layer would form, or last at a process's temperature, isn't tested here.", "the_layer_alone_in_rev-vdW-DF2": {"copies_by_their_bonds": {"Cl to 1 Si": 9, "Cl to 1 Si and 1 W": 1}, "it_rebuilds_the_face": "It moves atoms of the slab by up to about 1.8 Å."}, "known_errors": ["Against 9 binding energies of H, O and small molecules on Ru, Rh and Ir, derived from measurements, the mean absolute error was 0.33 eV (29% of the mean size) in rev-vdW-DF2, 0.49 (43%) in r²SCAN+rVV10, 0.33 (29%) in optB88-vdW and 0.29 (25%) in RPBE. In rev-vdW-DF2, all of them were too strong. RPBE's error is mostly that of NH₃ and two alkanes, which it binds too weakly or not at all. In rev-vdW-DF2, 7 differences between them of over 0.2 eV (0.61 on average) were 25% off, and 100% had the right sign. So rev-vdW-DF2 missed our pass mark (0.2 eV and 25%, with differences under 50% off and 85% right in sign). Trends between faces are barely tested. No measured case had a halogen, a precursor or a large ligand, or was on Mo or a compound.", "That check is of clean faces. Among spectators only two values were checked, water's binding among O on Ru and CO's barrier to burning among O on Rh (with 0.44 of a layer, against the measured 0.5), and the mean absolute error was 0.18 eV (20% of the mean size) in rev-vdW-DF2, 0.33 (37%) in r²SCAN+rVV10, 0.18 (21%) in optB88-vdW and 0.27 (30%) in RPBE. These are too few for a pass.", "A lower arrangement may exist. A fragment that is no step's reactant has seldom had such a start.", "Of 161 random states and tops on covered faces, a search twice as long from another seed found one lower by over 0.1 eV for 29 (18%), by 1.12 eV at most, and only a higher one for 25. It found one for 1 of the 2 that had none.", "In 14 random cases with no spin in the narrower cells, VASP's r²SCAN+rVV10 gave the saddles' heights over their two ends within 0.008 eV of this program's on average (1.0% of their mean size), and 0.04 eV at worst."], "search": "The learned potential PET-MAD relaxed 112 starts, and then 64 changes to the lowest. The starts brought the free molecule down onto the layer or into a hole in it, or took its poses from the clean face, so a lower form may lie behind a barrier. Some were set aside, as one of the slab's atoms left its site (3 starts). Another learned potential relaxed the lowest again. DFT relaxed 3 of the proposed structures.", "reaction": "SiH3Cl(g) → SiH3Cl*", "its_energy_eV": {"covered": {"rev-vdW-DF2": -0.3, "r²SCAN+rVV10": -0.44, "optB88-vdW": -0.34, "RPBE": 0.57, "range": "1.01 eV, 245% of their mean size (0.14 eV without RPBE)", "signs": "differ, but only by RPBE's"}, "clean": {"rev-vdW-DF2": -0.34, "r²SCAN+rVV10": -0.35, "optB88-vdW": -0.39, "RPBE": 0.14}}, "rise_from_the_clean_face_eV": {"rev-vdW-DF2": 0.03, "r²SCAN+rVV10": -0.09, "optB88-vdW": 0.05, "RPBE": 0.42, "range": "0.51 eV, 346% of their mean size (0.14 eV without RPBE)", "signs": "differ"}, "in_rev-vdW-DF2": {"bonded": "it lies clear of the slab", "bonded_on_the_clean_face": "no bond to the slab", "bonds_to_the_slab_Å": "none, and the nearest contact is 3.22 Å", "own_bonds_Å": {"Si1–H2": 1.49, "Si1–H3": 1.49, "Si1–H4": 1.49, "Si1–Cl5": 2.07}, "bader_charge_e": 0.0, "bader_charges_e": {"Si1": 2.69, "H2": -0.64, "H3": -0.65, "H4": -0.64, "Cl5": -0.75}, "work_function_eV": {"the_layer_alone": 5.82, "with_it": 5.64}, "wavenumbers_cm-1": "26 48 50 73 82 276 518 635 645 908 918 927 2154 2182 2194", "to_the_nearest_spectators_Å": ["Si1–Cl(l) 3.53", "Si1–Cl(l) 3.56", "Si1–Cl(l) 3.89"], "structure_Å": "Si1 0.00 0.00 2.93; H2 0.70 -1.26 3.29; H3 -0.17 0.08 1.45; H4 -1.32 0.09 3.61; Cl5 1.17 1.60 3.54; Cl(l) 2.99 -0.35 1.08; Cl(l) -1.78 2.78 1.60; Cl(l) -3.43 -0.13 1.09"}, "notes_on_the_results": {"doubts": ["SiH3Cl*, with the layer, moves an atom of the slab by about 1.75 Å, so it doesn't simply lie on the face as that was cut."]}, "run_times": ["a search for a fragment's layers with the learned potential PET-MAD (102 atoms): 2,910 s on 16 vCPUs (AMD EPYC).", "anneals by molecular dynamics, and relaxations with a learned potential, and not DFT (94 atoms): 142 s on one shared H100.", "relaxations with a learned potential, and not DFT, 2 runs (94 to 99 atoms): 2 s each on one shared H100.", "rev-vdW-DF2 relaxation of a slab in our DFT code, 8 runs (94 to 99 atoms): 66 to 393 s each on 16 vCPUs (AMD EPYC, Intel Xeon).", "rev-vdW-DF2 single point on a slab in our DFT code, with a search for lower electronic states, 4 runs (94 to 99 atoms): 36 to 345 s each on 16 vCPUs (AMD EPYC, Intel Xeon).", "a search for a fragment's poses with the learned potential PET-MAD (89 atoms): 133 s on 16 vCPUs (AMD EPYC).", "a search for a fragment's poses among spectators with the learned potential PET-MAD (99 atoms): 654 s on 16 vCPUs (AMD EPYC).", "r²SCAN+rVV10 single point on a slab in our DFT code, with a search for lower electronic states, 2 runs (94 to 99 atoms): 123 to 495 s each on 16 vCPUs (AMD EPYC, Intel Xeon).", "optB88-vdW single point on a slab in our DFT code, with a search for lower electronic states, 2 runs (94 to 99 atoms): 36 s each on 16 vCPUs (AMD EPYC).", "RPBE single point on a slab in our DFT code, with a search for lower electronic states, 2 runs (94 to 99 atoms): 33 to 77 s each on 16 vCPUs (AMD EPYC, Intel Xeon).", "rev-vdW-DF2 force constants of an adsorbate by finite differences in our DFT code (99 atoms): 1,091 s on 16 vCPUs (Intel Xeon)."]}